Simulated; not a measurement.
{"formula": "SrSb3Se6", "space_group": "P2_1/m", "property": "electric field gradients and quadrupole couplings", "method": {"name": "r²SCAN+rVV10", "program": "dft", "known_error": "In our tests on 74 crystals, 83 quadrupole couplings of various elements lay typically 10% from the measured ones, and within 25% four times in five, though small ones can be far off."}, "notes": ["The gradients are for atoms at rest. Vzz is the tensor's principal value of largest size. A coupling is the size of eQVzz/h, for the isotope's tabulated quadrupole moment Q (Stone, IAEA, INDC(NDS)-0833, 2021). A site's number counts its element's sites in the structure's order.", "Spin–orbit coupling is left out, which can move the gradients at and beside Sb. In our tests it moved some heavy elements' by next to nothing, and Bi's in Bi₂Se₃ by over half."], "values": {"sites": {"Sr": {"Vzz_1e21_V_per_m2": -2.93, "asymmetry": 0.09, "isotope": "87Sr", "quadrupole_coupling_size_MHz": 21.6, "highest_NQR_line_MHz": 3.59}, "Sb1": {"Vzz_1e21_V_per_m2": -8.65, "asymmetry": 0.35, "Vzz_axis": "at 17° to its shortest bond (to Se)", "isotope": "121Sb", "quadrupole_coupling_size_MHz": 114, "highest_NQR_line_MHz": 33.3}, "Sb2": {"Vzz_1e21_V_per_m2": -5.76, "asymmetry": 0.72, "Vzz_axis": "at 28° to its shortest bond (to Se)", "isotope": "121Sb", "quadrupole_coupling_size_MHz": 75.6, "highest_NQR_line_MHz": 21.0}, "Sb3": {"Vzz_1e21_V_per_m2": -8.13, "asymmetry": 0.36, "Vzz_axis": "towards a neighbouring Se", "isotope": "121Sb", "quadrupole_coupling_size_MHz": 107, "highest_NQR_line_MHz": 31.3}, "Se1": {"Vzz_1e21_V_per_m2": 16.0, "asymmetry": 0.21}, "Se2": {"Vzz_1e21_V_per_m2": -33.7, "asymmetry": 0.14}, "Se3": {"Vzz_1e21_V_per_m2": -20.9, "asymmetry": 0.39}, "Se4": {"Vzz_1e21_V_per_m2": 17.8, "asymmetry": 0.54}, "Se5": {"Vzz_1e21_V_per_m2": 20.9, "asymmetry": 0.41}, "Se6": {"Vzz_1e21_V_per_m2": -21.7, "asymmetry": 0.39}}}, "structure": {"cell": {"a": 12.356, "b": 3.996, "c": 12.368, "beta": 113.33}, "sites": [["Sr", "2e", 0.2119, 0.25, 0.0497], ["Sb", "2e", 0.346, 0.25, 0.4644], ["Sb", "2e", 0.6147, 0.25, 0.1509], ["Sb", "2e", 0.9509, 0.25, 0.7181], ["Se", "2e", 0.1327, 0.25, 0.465], ["Se", "2e", 0.2242, 0.25, 0.7878], ["Se", "2e", 0.5657, 0.25, 0.3731], ["Se", "2e", 0.5861, 0.25, 0.9257], ["Se", "2e", 0.7444, 0.25, 0.7325], ["Se", "2e", 0.9851, 0.25, 0.1073]], "relaxed_in": "r²SCAN+rVV10", "starting_structure": "a calculated one from the Alexandria database"}, "ground_state": {"method": "r²SCAN+rVV10", "program": "dft", "energy_above_hull_meV_per_atom": 55, "magnetic_order": "none"}, "notes_on_the_results": {"notes": ["By Löwdin's projections, Sb1's p orbital along the axis of Vzz holds 0.86 electrons, and the two across it 0.81 each on average; Sb2's p orbital along the axis of Vzz holds 0.85 electrons, and the two across it 0.80 each on average; Sb3's p orbital along the axis of Vzz holds 0.85 electrons, and the two across it 0.82 each on average. These counts move charge from anions to cations, so they compare only between sites with like neighbours, and to about 0.03 electron. In our tests an imbalance of under 0.2 electron followed the gradient poorly.", "At Sr, Se1, Se2, Se3, Se4, Se5 and Se6, a coarser mesh of k-points may change the gradient by up to a quarter, or by 0.04 × 10²¹ V/m² where it is small."]}, "run_times": {"this_property": ["r²SCAN+rVV10 single point with electric field gradients, 2 runs (20 atoms): 30 s (168 k-points) and 54 s (390 k-points) on 16 vCPUs (AMD EPYC).", "r²SCAN+rVV10 single point (20 atoms, 168 k-points): 43 s on 16 vCPUs (AMD EPYC).", "Together these used 34 vCPU-minutes."]}}